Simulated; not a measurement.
{"formula": "Cu2WO4", "space_group": "P-1", "property": "surface energy and band edges", "of": {"face": "(0 1 0)", "termination": "half a plane of O, with half a plane of O at 0.65 Å and CuW at 1.36 Å beneath it as cut"}, "method": {"name": "r²SCAN on a slab, with HSE06 for the band edges that are marked so", "program": "dft", "known_error": "In our tests on ten faces, ionisation energies were on average 0.4 eV off in HSE06 and 0.8 in r²SCAN, and up to 1.1 and 1.7 too low (MgO), and seven faces' affinities 0.3 and 0.4 eV off on average, and up to 0.9 and 1.2; the surface energy is untested."}, "notes": ["The cut isn't flat, but goes round some atoms.", "The cut breaks 8.4 Cu–O (2.16 to 2.32 Å) bonds per nm², for the two new faces together.", "The slab is bare and stoichiometric. A learned potential (PET-OMat) chose its cut and starting positions, from which r²SCAN relaxed it, with its middle held. A reconstruction may have been missed.", "The values leave out spin–orbit coupling.", "The remaining notes are on the crystal's structure and ground state.", "r²SCAN binds monovalent Cu in oxides too weakly against divalent Cu and the metal, by about 0.1 eV for each Cu atom in our test against measurement. So it makes Cu₂O unstable against CuO and Cu, though the real one is stable.", "r²SCAN puts Cu's and Ag's filled d levels too high, so such a compound's gap is typically 0.8 to 1.5 eV too narrow, and can close."], "caution": "The crystal's structure or ground state is in some doubt; see the notes after the results.", "structure": {"cell": {"a": 5.861, "b": 7.891, "c": 8.141, "alpha": 110.18, "beta": 95.09, "gamma": 92.99}, "sites": [["Cu", "1a", 0, 0, 0], ["Cu", "1b", 0, 0, 0.5], ["Cu", "2i", 0.1282, 0.3616, 0.048], ["Cu", "2i", 0.1429, 0.2423, 0.3368], ["Cu", "2i", 0.2192, 0.7041, 0.4013], ["W", "2i", 0.3476, 0.6381, 0.7748], ["W", "2i", 0.4913, 0.0719, 0.82], ["O", "2i", 0.1342, 0.6644, 0.6026], ["O", "2i", 0.139, 0.5417, 0.8756], ["O", "2i", 0.2494, 0.0651, 0.6695], ["O", "2i", 0.28, 0.8216, 0.2472], ["O", "2i", 0.2921, 0.9226, 0.9488], ["O", "2i", 0.4196, 0.287, 0.0085], ["O", "2i", 0.4341, 0.1735, 0.2867], ["O", "2i", 0.4891, 0.4537, 0.6582]], "relaxed_in": "r²SCAN", "starting_structure": "a calculated one from the Materials Project", "slab": {"atoms": 84, "thickness_A": 22.1, "surface_cell": {"a": 5.86, "b": 8.14, "gamma": 84.9}}}, "values": {"surface_energy_J_per_m2": 0.22, "ionisation_energy_eV": 5.99, "electron_affinity_eV": 4.69, "ionisation_energy_hse06_eV": 6.76, "electron_affinity_hse06_eV": 4.42, "gap_at_face_eV": 1.3, "tensile_surface_stress_averaged_over_directions_N_per_m": 0.4, "outer_atoms_move_out_from_slab_middle_A": {"O": 0.0}}, "ground_state": {"method": "r²SCAN", "program": "dft", "energy_above_hull_meV_per_atom": 54, "magnetic_order": "none"}, "notes_on_the_results": {"notes": ["The remaining notes are on the crystal's structure and ground state.", "The crystal's relaxation began in space group P1 with 28 atoms in the primitive cell, and ended within 0.03 Å of the higher symmetry of space group P-1.", "Learned potentials relaxed some other structures of this formula and put them higher, and DFT didn't calculate them, so one may still be lower."]}, "run_times": {"this_property": ["The learned potential PET-OMat, first guess at the structure, which DFT may not use (28 atoms): 16 s on 4 vCPUs (AMD EPYC).", "The learned potential PET-OMat, screening and relaxations of candidate slabs, 4 runs: from 5.9 min (at most 200 atoms, 1 face) to 22 min (at most 128 atoms, 15 faces) on 16 vCPUs (AMD EPYC), summing to 42 min.", "r²SCAN relaxation in a fixed cell, 6 runs (cell with vacuum): from 21 s (56 atoms, 6 k-points, 6 steps) to 2.9 min (168 atoms, 4 k-points, 6 steps) on 16 vCPUs (AMD EPYC), summing to 9.8 min.", "r²SCAN single point, 12 runs: from 11 s (28 atoms, 48 k-points) to 3.0 min (168 atoms, 6 k-points, cell with vacuum) on 16 vCPUs (AMD EPYC), summing to 11 min.", "r²SCAN single point with band energies, 4 runs: from 13 s (28 atoms, 48 k-points, bands at 1 k-point) to 3.7 min (168 atoms, 6 k-points, bands at 17 k-points, cell with vacuum) on 16 vCPUs (AMD EPYC), summing to 8.9 min.", "r²SCAN single point with band energies (28 atoms, 24 k-points, bands at 1 k-point): 25 s on 4 vCPUs (AMD EPYC).", "HSE06 single point with band energies (28 atoms, 48 k-points, bands at 4 k-points): 60 s on 32 vCPUs (AMD EPYC).", "HSE06 single point (56 atoms, 6 k-points, cell with vacuum): 1.9 h on 16 vCPUs (AMD EPYC).", "HSE06 single point, 2 runs (112 atoms, 4 k-points, cell with vacuum): 2.5 to 3.3 h each on 32 vCPUs (Intel Xeon).", "Together these used 238 vCPU-hours.", "These runs were for 3 cuts of its faces together."]}}